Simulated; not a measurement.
{"material": "amorphous Si₉₅C₅ at 2.349 g/cm³", "nominal_atomic_percent": {"C": 5.0, "Si": 95.0}, "how_its_cells_were_made": "Learned potentials (NEPs) cooled 6 melts of about 100 atoms (starting temperature 2100 to 2300 K) at 4.8 to 300 K/ps, at the stated density. Of several coolings of each, the amorphous one of lowest energy was annealed by the learned potential PET-MAD. The amorphous ones were 5 from NEP89 and 1 from the NEP fitted to PBEsol. VASP, in r²SCAN+rVV10 without spin, then relaxed each glass's atoms at 0 K. Springs hindered gas molecules from forming while it was hot. The density is an input. So fast a quench leaves far more dangling bonds than a real film has, and the composition may really crystallise or unmix.", "cell": "Number 2 of 6. One cell's values scatter about the glass's.", "atoms_in_the_cell": {"C": 5, "Si": 95}, "structure": {"method": "A learned potential's quench, last relaxed in r²SCAN+rVV10 by our DFT code.", "cubic_cell_side_angstrom": 12.447, "positions_angstrom": {"C": [[10.22, 9.72, 8.85], [6.74, 9.12, 0.69], [8.33, 8.09, 9.86], [1.45, 10.57, 7.06], [10.97, 8.05, 10.88]], "Si": [[6.77, 10.14, 6.06], [6.47, 5.71, 8.65], [9.77, 9.03, 2.49], [6.75, 10.71, 12.37], [6.07, 0.19, 1.15], [11.47, 0.2, 8.95], [7.45, 8.91, 2.37], [9.71, 0.7, 4.95], [4.01, 7.18, 6.22], [7.74, 11.83, 7.43], [1.08, 4.76, 8.32], [2.98, 0.02, 8.88], [12.27, 12.13, 1.95], [4.36, 5.43, 7.81], [9.57, 11.35, 11.85], [5.82, 2.14, 5.39], [0.89, 12.26, 12.31], [4.92, 9.02, 9.21], [7.71, 3.88, 9.43], [12.05, 8.26, 5.23], [7.96, 1.43, 6.36], [6.56, 7.59, 10.01], [9.89, 9.02, 4.84], [6.69, 5.48, 0.21], [0.18, 6.8, 7.26], [11.17, 7.29, 1.92], [12.4, 3.57, 10.12], [3.59, 11.8, 11.17], [0.02, 5.72, 4.93], [12.11, 7.31, 12.18], [9.63, 2.12, 1.01], [4.4, 3.21, 6.98], [2.77, 8.06, 9.73], [4.25, 1.19, 0.15], [10.66, 11.11, 5.69], [7.35, 6.11, 6.48], [7.31, 5.28, 2.44], [1.39, 2.27, 11.64], [6.45, 0.23, 9.11], [10.11, 11.19, 1.71], [1.43, 11.31, 3.49], [10.07, 4.29, 0.45], [11.61, 1.9, 2.27], [2.27, 3.06, 2.91], [11.8, 11.35, 10.85], [5.98, 7.68, 12.28], [12.18, 4.9, 12.1], [8.58, 12.3, 3.15], [4.24, 0.31, 5.03], [9.06, 2.98, 7.79], [2.79, 6.83, 4.22], [4.94, 2.43, 10.8], [9.2, 8.32, 8.18], [0.57, 7.39, 3.37], [4.32, 3.05, 1.87], [2.2, 1.01, 4.16], [4.09, 7.93, 2.66], [6.98, 10.7, 3.8], [11.36, 2.29, 4.57], [3.24, 3.97, 11.11], [10.47, 6.34, 8.05], [4.39, 4.9, 0.43], [6.25, 3.22, 3.26], [2.08, 3.4, 6.64], [5.59, 10.95, 10.39], [3.29, 10.23, 2.39], [3.32, 11.13, 6.92], [9.3, 1.23, 11.33], [0.69, 3.31, 1.18], [7.61, 1.65, 2.08], [1.18, 8.92, 8.16], [9.97, 11.25, 7.89], [0.47, 10.43, 5.47], [10.53, 4.51, 4.57], [10.57, 2.23, 9.48], [4.61, 1.61, 8.68], [8.57, 5.02, 11.31], [9.69, 6.77, 10.23], [4.75, 9.31, 6.9], [5.54, 5.81, 5.03], [1.9, 8.24, 11.93], [6.25, 7.18, 3.32], [11.83, 9.28, 9.67], [5.03, 11.67, 3.06], [0.81, 1.58, 5.93], [7.2, 1.92, 10.56], [8.13, 8.3, 6.17], [3.74, 7.16, 0.53], [2.84, 5.66, 9.51], [2.08, 4.64, 4.65], [0.94, 12.36, 7.7], [2.41, 10.45, 0.17], [9.73, 5.42, 2.49], [9.37, 4.91, 6.55], [9.49, 9.36, 10.57]]}}, "density": {"method": "It's an input.", "g_per_cm3": 2.35}, "pressure": {"method": "The static pressure at that density, in r²SCAN+rVV10 by our DFT code.", "known_error": "It was within 1.5 GPa of VASP's in 19 films. It depends on the quench, and isn't a prediction of a deposited film's stress.", "gpa": 0.7}, "thermal_conductivity": {"method": "Calculated by the harmonic theory of Allen and Feldman, in r²SCAN+rVV10 without spin, by our plane-wave PAW DFT code. That relaxed the cell's atoms again at its volume, to 0.003 eV/Å, and found its force constants by perturbation theory, at 500 eV and the k-point (¼, ¼, ¼). They were interpolated to 4×4×4 wavevectors, with the long-ranged forces of the Born charges. A mode's diffusivity sums its couplings to the others by the heat flux, and we gave that sum's delta function a Gaussian's standard deviation of 1.1 meV, which is four spacings of the lower half of the modes. The modes have Bose–Einstein statistics, and the structure is frozen at every temperature. Anharmonicity, the long free paths of sound waves, any electrons' heat and a film's interfaces are left out.", "known_error": "It failed its check, and can read far too low. For 17 films of silicon nitride, silicon and carbon at room temperature, it gave a median 0.7 of the measured value, and 0.4 to 1.0 for eight in ten. It told them apart no better than one constant does. Hydrogenated silicon came out at a third of the measured value, and a bulk diamond-like carbon at under a tenth. Three carbon films read 0.8 to 1.5 at room temperature, and 0.4 to 0.9 at 100 K.", "cautions": ["Some of these results are doubtful; see the notes after them."], "at_300_k_w_per_m_k": 0.785, "along_x_y_and_z_at_300_k_w_per_m_k": [0.756, 0.81, 0.788], "by_temperature_w_per_m_k": {"100 K": 0.466, "150 K": 0.617, "200 K": 0.703, "250 K": 0.753, "300 K": 0.785, "400 K": 0.82, "500 K": 0.837, "600 K": 0.847}, "notes_on_the_results": {"cautions": ["In this cell, halving or doubling the Gaussian changes the value at 300 K by 11%.", "In this cell, halving or doubling the Gaussian changes the value at 100 K by 17%."]}}, "dielectric_response": {"method": "Perturbation theory in r²SCAN+rVV10 by our DFT code, on a shifted 2×2×2 mesh, with the ions' part from the harmonic modes at Γ. One soft mode can dominate that part in a cell.", "known_error": "These weren't checked against measurements, and defect levels in a quenched cell's gap can inflate them. In 16 cells the electronic constant was a median 7% above that of a method in VASP, and the static one 11%.", "electronic_dielectric_constant": 18.5, "static_dielectric_constant": 19.8, "mean_born_charges_e": {"C": -3.28, "Si": 0.17}}, "run_times": ["r²SCAN+rVV10 relaxation, perturbation theory with a field and Allen–Feldman sums in our DFT code (100 atoms): 1,958 s on 16 vCPUs (AMD EPYC)."]}